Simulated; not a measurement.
{"formula": "Ba2Pd2Si", "space_group": "Fdd2", "property": "electric field gradients and quadrupole couplings", "method": {"name": "r²SCAN", "program": "our DFT code", "known_error": "In our tests on 74 crystals, 83 quadrupole couplings of various elements lay typically 10% from the measured ones, and within 25% four times in five, though small ones can be far off."}, "notes": ["The gradients are for atoms at rest. Vzz is the tensor's principal value of largest size. A coupling is the size of eQVzz/h, for the isotope's tabulated quadrupole moment Q (Stone, IAEA, INDC(NDS)-0833, 2021).", "The gradient at Pd is what is left of large parts that cancel. In our repeats of gradients over 0.3 × 10²¹ V/m² that passed our other checks, our DFT code's and VASP's sizes differed by over a quarter at 3 of 36 sites of Pd and 12 of 55 of Pt."], "caution": "Some of these results are doubtful; see the notes after them.", "structure": {"cell": {"a": 10.798, "b": 15.46, "c": 6.207}, "sites": [["Ba", "16b", 0.0805, 0.2, 0], ["Pd", "16b", 0.0943, 0.1294, 0.4916], ["Si", "8a", 0, 0, 0.2948]], "relaxed_in": "r²SCAN", "starting_structure": "a guess, made by putting other elements into a structure that a learned potential had relaxed, and scaling its cell"}, "values": {"sites": {"Ba": {"Vzz_1e21_V_per_m2": -15.6, "asymmetry": 0.63, "Vzz_axis": "towards a neighbouring Si", "isotope": "137Ba", "quadrupole_coupling_size_MHz": 88.8, "highest_NQR_line_MHz": 47.2}, "Pd": {"Vzz_1e21_V_per_m2": -15.9, "asymmetry": 0.59, "isotope": "105Pd", "quadrupole_coupling_size_MHz": 254, "highest_NQR_line_MHz": 72.0}, "Si": {"Vzz_1e21_V_per_m2": -1.63, "asymmetry": 0.79}}}, "ground_state": {"method": "r²SCAN", "program": "our DFT code", "energy_above_hull_meV_per_atom": 38, "magnetic_order": "none"}, "notes_on_the_results": {"notes": ["At Pd and Si, a coarser mesh of k-points may change the gradient by up to a quarter, or by 0.04 × 10²¹ V/m² where it is small.", "The remaining notes are on the crystal's structure and ground state.", "The ground state's bands, in r²SCAN, touch or overlap only slightly, and that functional can close a real gap."]}, "run_times": {"this_property": ["Our DFT code, r²SCAN single point with electric field gradients, 2 runs (10 atoms): 17 s (720 k-points) and 38 s (1,620 k-points) on 16 vCPUs (AMD EPYC)."]}}